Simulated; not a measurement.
{"step": "N–H → bare N + H on a nearby anion", "site": "a dangling bond on N, backed by three Ga", "place": "0.8 Å into the GaN from interface 2, the N face, (000-1), of GaN under SiO₂", "stack": "SiO₂ on the polar faces of GaN", "series": ["the step X–H → bare X + H on a nearby anion (X is the site's own atom), at the dangling bonds in a stack of SiO₂ on the polar faces of GaN"], "model": "The clean cell has 266 atoms and is 11.5 × 11.5 Å in the plane. It repeats 12 Å of GaN and 13 Å of amorphous SiO₂, with no vacuum. In the plane the GaN has r²SCAN's lattice constant (a = 3.184 Å). The film is one small, fully bonded network of about 2.3 g/cm³, which stands in for the glass. Interface 1 has 12 Ga–O bonds to the film. Interface 2 has seven N–Si and four N–Ga bonds to the film, with four Ga atoms in the film beside it. Both faces' bonding was chosen by counting electrons, to fill every bond and to offset the crystal's polarisation. The cell has one threefold Ga atom and three threefold O atoms. The cell is one of 48 networks that were annealed by switching bonds under a model of springs, with six H atoms on chosen sorts of site. The learned potential PET-MAD relaxed the lowest, and r²SCAN chose among eight for a low energy, a clean gap, a small field in the channel and a usual density. The cell was aged until 47 anneals and pushes with PET-MAD proposed nothing that r²SCAN put 0.01 eV lower. r²SCAN then relaxed its atoms and its period. A real interface has many local structures, and this is only one.", "method": "Plane-wave PAW DFT in our DFT code, with waves that fade out about a cutoff of 510 eV and end at 561, the one k-point (¼, ¼, ¼) and 0.01 eV of Gaussian smearing. A model of springs sketched routes for this step, with its possible partners and the sides from which they meet. A learned potential followed those, and proposed 4 routes. The meta-GGA r²SCAN took a single point at each one's top, and relaxed the ends of the lowest 3, with all atoms free in a fixed lattice. It ran a climbing-image nudged elastic band of five inner images on 1 of them. The screened hybrid HSE06 then relaxed that route's ends and band again. The values in the double range-separated hybrid HISS are single points on HSE06's structures. The values in the GGA RPBE are single points on r²SCAN's structures. The periodic images of each stage's fitted dipole are removed by this study's own model of layered dielectrics. Every functional's start, top and end were solved with a search for lower electronic states. This is one step at one site of one model, and another mechanism can be lower. The energies have no vibrations, tunnelling or temperature.", "known_errors": "Against 10 measured activation energies of H₂'s reaction with dangling bonds and of the H's loss, with zero-point terms, HSE06 was 0.35 eV off on average (16% of their size). That missed our marks, but beat predicting no change between like cases. The others' mean misses were: HISS 0.36 eV (17%), r²SCAN 0.39 eV (18%). At the Si and Ge of a channel, its barriers counted from H₂ in the gas were on average 0.33 eV too low (21%), and its energies to free an H atom 0.48 eV too high (18%). Some of the measured barriers count from H₂ dissolved in the oxide, which could move that first error by 0.1 eV (6%) either way. Those are all in Si, SiGe, SiC or SiO₂, and no other material's, passivant's or step's energy was checked. In 162 cases drawn at random, a wider search from another seed found a top over 0.1 eV lower in r²SCAN for 11, by up to 1.05 eV (65% of its barrier). In 124 cases, VASP's r²SCAN barrier on the same structures differed by 0.01 eV on average (0.9%).", "conventions": "The reaction energy is the end's less the start's. Each is this route's own local minimum, with the reactants or the products side by side, and their lowest form can lie well under it. Atoms keep their numbers in the clean stack, but for added ones and the site's own H, which follow those, and z runs across the layers. Each near atom is given in one periodic image, so a bond may cross the cell's edge. An IAO charge is an atom's charge in our DFT code's intrinsic atomic orbitals.", "bonds_in_HSE06": {"broken": ["N2–H267"], "formed": ["O162–H267"]}, "barrier_eV": {"HSE06": 1.4, "HISS": 1.56, "r²SCAN": 1.37, "RPBE": 1.25}, "reverse_barrier_eV": {"HSE06": 0.15, "HISS": 0.2, "r²SCAN": 0.13, "RPBE": 0.16}, "reaction_energy_eV": {"HSE06": 1.26, "HISS": 1.36, "r²SCAN": 1.24, "RPBE": 1.09}, "agreement_of_the_functionals": {"spread_of_the_barrier": "0.31 eV, or 22% of HSE06's barrier", "all_give_the_reaction_energy_one_sign": true}, "paths": {"HSE06": {"distance_along_it_angstrom": [0.0, 0.47, 0.96, 1.42, 1.97, 2.54, 3.05], "uncorrected_energy_eV": [0.0, 0.11, 0.62, 1.41, 1.32, 1.28, 1.26], "lengths_angstrom": {"N2–H267": [1.02, 1.03, 1.08, 1.52, 2.05, 2.59, 3.08], "O162–H267": [2.58, 2.2, 1.69, 1.14, 1.0, 0.97, 0.97]}}, "r²SCAN": {"distance_along_it_angstrom": [0.0, 0.43, 0.97, 1.41, 1.94, 2.35, 2.9], "uncorrected_energy_eV": [0.0, 0.09, 0.68, 1.37, 1.3, 1.27, 1.24], "lengths_angstrom": {"N2–H267": [1.03, 1.03, 1.1, 1.55, 2.06, 2.42, 2.96], "O162–H267": [2.57, 2.23, 1.65, 1.14, 1.0, 0.98, 0.97]}}}, "hydrogen's_vibrations_in_r²SCAN": {"moving_atoms_with_all_others_held": ["H267"], "harmonic_modes_per_cm": {"start": [948, 1031, 3265], "top": [253, 1293, 1440], "end": [361, 1007, 3569]}, "note": "The top's unstable mode needs atoms that are held here, so it isn't among these, and the top's zero-point term keeps a mode too many.", "zero_point_energy_to_add_eV": {"barrier": {"H": -0.14, "D": -0.099}, "reverse_barrier": {"H": -0.121, "D": -0.086}, "reaction_energy": {"H": -0.019, "D": -0.013}}}, "rates": {"about": "Estimates as (kT/h) exp(−barrier/kT), with any zero-point term above, and with no entropy or tunnelling. They are for atoms that already lie as at that end, so the supply of a reactant isn't in them. A barrier under 0.15 eV has none, nor has a path with no top between its ends, or an end that is held or that lies over a dip. The isotope ratio is from the harmonic partition functions of the modes above. An error of 0.1 eV is a factor of 18 at 125 °C, and of 6 at 400 °C.", "forward at 125 °C": {"log10_per_second": {"HSE06": -3.0, "HISS": -5.1, "r²SCAN": -2.7, "RPBE": -1.1}, "spread_in_decades": 4.0, "rate_over_that_with_D_for_every_moving_H": 2.8}, "forward at 400 °C": {"log10_per_second": {"HSE06": 3.7, "HISS": 2.5, "r²SCAN": 3.9, "RPBE": 4.8}, "spread_in_decades": 2.3, "rate_over_that_with_D_for_every_moving_H": 1.7}}, "electrons_in_HSE06": {"gap of GaN, eV": 3.21, "start": {"iao_charges": {"H267": 0.33, "N2": -0.83, "O162": -0.88}}, "top": {"iao_charges": {"H267": 0.37, "N2": -0.89, "O162": -0.77}}, "end": {"iao_charges": {"H267": 0.45, "N2": -0.93, "O162": -0.74}, "localised orbitals over the valence edge of GaN": [{"eV": 0.55, "spin": "both", "filling": 1.0, "largest_shares": {"N2": 0.6}}]}}, "ends_in_HSE06": {"start": [{"atom": "H267", "bonds_angstrom": {"N2": 1.023}}, {"atom": "N2", "bonds_angstrom": {"H267": 1.023, "Ga18": 1.922, "Ga16": 1.932, "Ga28": 1.935}, "bond_angles_degrees": [106.6, 107.8, 108.0, 110.4, 111.1, 112.6]}, {"atom": "O162", "bonds_angstrom": {"Si209": 1.578, "Ga161": 1.818}, "bond_angles_degrees": [128.2]}], "end": [{"atom": "H267", "bonds_angstrom": {"O162": 0.968}}, {"atom": "N2", "bonds_angstrom": {"Ga18": 1.839, "Ga28": 1.849, "Ga16": 1.856}, "bond_angles_degrees": [110.6, 110.8, 114.0]}, {"atom": "O162", "bonds_angstrom": {"H267": 0.968, "Si209": 1.677, "Ga161": 2.008}, "bond_angles_degrees": [110.9, 116.3, 125.5]}]}, "near_atoms_in_HSE06_angstrom": {"start": {"H267": [-0.43, -0.87, 0.38], "O162": [0.4, 1.11, -1.05], "N2": [-0.44, -0.81, 1.4], "Si209": [1.85, 1.45, -0.53], "Ga161": [-1.16, 1.96, -0.69], "Ga18": [1.31, -0.28, 1.99], "Ga28": [-1.81, 0.46, 1.91], "N5": [1.77, 1.45, 1.27], "O163": [-2.35, 0.67, -1.07], "N3": [-1.33, 2.2, 1.27], "O167": [-0.81, -2.76, -0.88], "O170": [3.0, 0.56, -1.12], "Ga16": [-0.89, -2.57, 2.05], "Si205": [0.39, -3.66, -0.36], "O246": [2.34, 2.99, -0.8], "O164": [-0.8, 3.71, -1.1], "O244": [2.02, -1.76, -2.96], "N1": [0.44, -3.82, 1.4], "N33": [1.31, -0.3, 3.92], "N9": [-2.62, -3.09, 1.46], "N43": [-1.79, 0.44, 3.87], "Ga47": [-0.45, -0.81, 4.54], "N31": [-0.87, -2.6, 3.97]}, "top, those over 0.1 Å from the start": {"H267": [0.0, 0.0, 0.0], "O162": [0.33, 0.82, -0.72], "N2": [-0.38, -0.72, 1.29], "Si209": [1.85, 1.37, -0.38], "Ga161": [-1.25, 1.96, -0.63], "O167": [-0.81, -2.87, -1.0], "O170": [2.95, 0.48, -1.05], "Ga16": [-0.85, -2.46, 1.94], "O246": [2.27, 2.89, -0.8], "O164": [-0.66, 3.58, -1.16]}, "end, those over 0.1 Å from the start": {"H267": [0.25, 0.2, -1.4], "Ga161": [-1.31, 2.03, -0.64], "O167": [-0.81, -2.82, -0.99]}}, "other_routes_in_r²SCAN": ["Its end relaxed to the start's bonds, or most of the way."], "run_times": ["r²SCAN relaxation in our DFT code (266 atoms): 59 s on 16 vCPUs (AMD EPYC).", "r²SCAN single point with a search for lower states in our DFT code, 4 runs (266 atoms): 203 to 395 s each on 16 vCPUs (AMD EPYC, Intel Xeon).", "sketches of the reaction's routes from a model of springs: 6 s on 2 vCPUs (AMD EPYC).", "searches for saddles and their ends with a learned potential, and not DFT (266 atoms): 29 s on one shared H100.", "r²SCAN single point in our DFT code, 4 runs (266 atoms): 67 to 115 s each on 16 vCPUs (Intel Xeon).", "r²SCAN relaxation of a reaction's end in our DFT code, 6 runs (266 atoms): 85 to 283 s each on 16 vCPUs (Intel Xeon, Intel Xeon 6975P-C).", "r²SCAN elastic band in our DFT code (266 atoms): 905 s on 16 vCPUs (AMD EPYC).", "HSE06 relaxation in our DFT code (266 atoms): 371 s on 16 vCPUs (AMD EPYC).", "HSE06 single point with a search for lower states in our DFT code (266 atoms): 41 s on one H200.", "HSE06 relaxation of a reaction's end in our DFT code, 2 runs (266 atoms): 297 to 464 s each on 16 vCPUs (AMD EPYC, Intel Xeon).", "HSE06 elastic band in our DFT code (266 atoms): 2,585 s on 32 vCPUs (AMD EPYC).", "HSE06 single point with a search for lower states in our DFT code, 3 runs (266 atoms): 919 to 1,010 s each on 32 vCPUs (Intel Xeon).", "HISS single point with a search for lower states in our DFT code, 3 runs (266 atoms): 931 to 2,240 s each on 32 vCPUs (AMD EPYC, Intel Xeon).", "HISS single point with a search for lower states in our DFT code (266 atoms): 93 s on one H200.", "RPBE single point with a search for lower states in our DFT code, 4 runs (266 atoms): 124 to 239 s each on 16 vCPUs (AMD EPYC, AMD EPYC 9R45, Intel Xeon, Intel Xeon 6975P-C).", "r²SCAN displacements of hydrogen in our DFT code, 3 runs (266 atoms): 390 to 709 s each on 16 vCPUs (Intel Xeon)."]}